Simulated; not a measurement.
{"formula": "ScMgIn", "space_group": "P6_3/mmc", "property": "optical response and colour of a metal", "method": {"name": "r²SCAN", "program": "dft", "known_error": "In our tests on 21 metals, its reflectance near 633 nm missed the measured one by 4 percentage points in the median, but by 19 to 28 in copper, TiN and AuAl₂, and in an earlier test by 38 in VN."}, "notes": ["The spectrum is that of independent particles, without local fields or spin–orbit coupling. The free electrons' damping isn't calculated, but taken as 0.1 eV. The transitions between bands are smeared by 0.1 eV, and their lifetimes, which would smooth peaks and dips, are left out.", "A reflectance is a flat surface's at normal incidence, and the colour is that of its mirror reflection in daylight. They and ε are means over polarisations. The film is free-standing and has that mean ε, and the sunlight is AM1.5G. The sphere is far smaller than the wavelength, and a value for a range is a mean over photon energy. The dip is the lowest clear local minimum from 390 to 750 nm, and its place is only rough.", "The lowest plasmon is taken as the first energy at which ε₁ rises through zero with an ε₂ under 2, or under 5 if that zero is sharp. The strongest peak of energy loss can lie far higher. Over 8 eV ε₁ often grazes zero, so the plasmon can be many eV wide, and another zero could have counted. Its energy hasn't been tested against measurement."], "structure": {"cell": {"a": 5, "c": 6.114}, "sites": [["Sc", "2c", "1/3", "2/3", 0.25], ["Mg", "2a", 0, 0, 0], ["In", "2d", "1/3", "2/3", 0.75]], "relaxed_in": "r²SCAN", "starting_structure": "a calculated one from the Open Quantum Materials Database"}, "values": {"unscreened_plasma_energy_of_free_electrons_eV": 3.0, "least_unscreened_plasma_energy_over_polarisations_eV": 2.67, "polarisation_of_plasmon_and_onset": "along c", "lowest_plasmon_eV": 12.61, "interband_onset_eV": null, "reflectance_percent": {"450 nm": 59, "550 nm": 53, "633 nm": 55, "650 nm": 55}, "permittivity_at_633_nm": {"ε1": 1.1, "ε2": 23}, "dip_in_reflectance": {"wavelength_nm": 570, "reflectance_percent": 53}, "interband_ε2": {"0.5 eV": 27, "0.75 eV": 24, "1 eV": 29, "1.25 eV": 35, "1.5 eV": 31, "2 eV": 22, "3 eV": 14, "5 eV": 11}, "colour_CIELAB": {"L*": 78, "a*": 2, "b*": -4, "C*": 5}, "sunlight_absorbed_by_an_opaque_piece_percent": 44, "daylight_through_a_10_nm_film_percent": 21, "width_of_hyperbolic_range_eV": 0.0, "absorption_of_a_small_sphere_in_water_um2_per_um3": {"400 to 700 nm": 14, "700 to 1350 nm": 4.1}, "mean_interband_ε2_from_800_to_2500_nm": 30}, "ground_state": {"method": "r²SCAN", "program": "dft", "energy_above_hull_meV_per_atom": 0, "magnetic_order": "none"}, "notes_on_the_results": {"notes": ["The free electrons' plasma energy is 3.00 eV (2.7 across c and 3.6 along c). The plasmon is given for light polarised along c, where the crystal conducts best. That polarisation's ε₁ first rises through zero at 0.76 eV, but with an ε₂ of 14 that is too damped to count as a plasmon. The lowest zero that is sharp, or has little loss, is the plasmon at 12.61 eV.", "Up to 8 eV, the mean ε₂ of the transitions between bands has local peaks of 35 at 1.2 eV and 12 at 4.9 eV. For light polarised along c, the ε₂ of the transitions between bands is already over 1 at 0.3 eV, the lowest energy that is looked at, so no onset is given. A clear window, in which it stays under 1 just above the plasmon, is looked for only where the plasmon lies under 5 eV.", "The absorption of a small sphere of it in water has no strong, clear peak between 0.5 and 5 eV, but rises to 48 μm² per μm³ by 5 eV. The sphere's plasmon needs ε₁ near −3.5 and a small ε₂.", "From 4.30 eV to 4.88 eV, ε₁ is negative for one polarisation and positive for another, and that is the widest of several such stretches. But to count as hyperbolic it has to be larger in size than ε₂ in both, and no such range is 0.05 eV wide. Within that stretch it comes nearest at 4.72 eV, where ε is −3.2 + 9.7i across c and 2.2 + 10i along c."]}, "run_times": {"this_property": ["r²SCAN single point with independent-particle optics (6 atoms, 567 k-points, 48 empty bands): 5.4 min on 4 vCPUs (AMD EPYC)."]}}